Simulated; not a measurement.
{"formula": "ZrAgZn14", "space_group": "Amm2", "property": "optical response and colour of a metal", "method": {"name": "r²SCAN", "program": "dft", "known_error": "In our tests on 21 metals, its reflectance near 633 nm missed the measured one by 4 percentage points in the median, but by 19 to 28 in copper, TiN and AuAl₂, and in an earlier test by 38 in VN."}, "notes": ["The spectrum is that of independent particles, without local fields or spin–orbit coupling. The free electrons' damping isn't calculated, but taken as 0.1 eV. The transitions between bands are smeared by 0.1 eV, and their lifetimes, which would smooth peaks and dips, are left out.", "A reflectance is a flat surface's at normal incidence, and the colour is that of its mirror reflection in daylight. They and ε are means over polarisations. The film is free-standing and has that mean ε, and the sunlight is AM1.5G. The sphere is far smaller than the wavelength, and a value for a range is a mean over photon energy. The dip is the lowest clear local minimum from 390 to 750 nm, and its place is only rough.", "The lowest plasmon is taken as the first energy at which ε₁ rises through zero with an ε₂ under 2, or under 5 if that zero is sharp. The strongest peak of energy loss can lie far higher. Over 8 eV ε₁ often grazes zero, so the plasmon can be many eV wide, and another zero could have counted. Its energy hasn't been tested against measurement."], "structure": {"cell": {"a": 8.429, "b": 6.307, "c": 9.2}, "sites": [["Zr", "2a", 0, 0, 0], ["Ag", "2a", 0, 0, 0.4377], ["Zn", "2b", 0.5, 0, 0.4115], ["Zn", "2b", 0.5, 0, 0.9825], ["Zn", "4c", 0.2457, 0, 0.2411], ["Zn", "4c", 0.2581, 0, 0.8038], ["Zn", "4d", 0, 0.2041, 0.7208], ["Zn", "4e", 0.5, 0.2104, 0.6998], ["Zn", "8f", 0.2592, 0.2139, 0.5242]], "relaxed_in": "r²SCAN", "starting_structure": "a calculated one from the Alexandria database"}, "values": {"unscreened_plasma_energy_of_free_electrons_eV": 4.74, "least_unscreened_plasma_energy_over_polarisations_eV": 4.22, "polarisation_of_plasmon_and_onset": "along c", "lowest_plasmon_eV": 12.88, "interband_onset_eV": null, "reflectance_percent": {"450 nm": 71, "550 nm": 70, "633 nm": 69, "650 nm": 70}, "permittivity_at_633_nm": {"ε1": -13, "ε2": 35}, "dip_in_reflectance": {"wavelength_nm": 630, "reflectance_percent": 69}, "interband_ε2": {"0.5 eV": 113, "0.75 eV": 88, "1 eV": 66, "1.25 eV": 54, "1.5 eV": 46, "2 eV": 34, "3 eV": 17, "5 eV": 3.5}, "plasmonic_quality_−ε1/ε2_at_633_nm": 0.39, "colour_CIELAB": {"L*": 87, "a*": 0, "b*": -1, "C*": 1}, "sunlight_absorbed_by_an_opaque_piece_percent": 27, "daylight_through_a_10_nm_film_percent": 12, "width_of_hyperbolic_range_eV": 0.0, "absorption_of_a_small_sphere_in_water_um2_per_um3": {"400 to 700 nm": 8.2, "700 to 1350 nm": 2.8}, "mean_interband_ε2_from_800_to_2500_nm": 70}, "ground_state": {"method": "r²SCAN", "program": "dft", "energy_above_hull_meV_per_atom": 93, "magnetic_order": "none"}, "notes_on_the_results": {"notes": ["The free electrons' plasma energy is 4.74 eV (4.2 along a, 4.7 along b and 5.3 along c). The plasmon is given for light polarised along c, where the crystal conducts best. With the transitions between bands, the lowest plasmon lies at 12.88 eV, where that polarisation's ε₁ rises through zero and ε₂, with the free electrons' part, is 0.84.", "For light polarised along c, the ε₂ of the transitions between bands is already over 1 at 0.3 eV, the lowest energy that is looked at, so no onset is given. A clear window, in which it stays under 1 just above the plasmon, is looked for only where the plasmon lies under 5 eV.", "At 633 nm, depending on the polarisation, it reflects 67% along a, 75% along b and 67% along c, a contrast of 8 points.", "The absorption of a small sphere of it in water has no strong, clear peak between 0.5 and 5 eV, but rises to 80 μm² per μm³ by 5 eV. The sphere's plasmon needs ε₁ near −3.5 and a small ε₂."]}, "run_times": {"this_property": ["r²SCAN single point with independent-particle optics (16 atoms, 256 k-points, 183 bands, k·p interpolation between the k-points): 11 min on 4 vCPUs (Intel Xeon)."]}}